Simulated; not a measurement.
{"formula": "La4CuMn3O12", "space_group": "P-1", "property": "magnetic ground state among collinear orders", "method": {"name": "r²SCAN+U (U = 3 eV on Cu and 1.7 eV on Mn)", "program": "dft", "known_error": "On oxides and halides with a U in our tests, it told rightly whether a magnet has a net moment or is an antiferromagnet in 158 of 184, missed measured ordered moments by 0.3 μB on average, and gave an order to 10 of 11 that really have none. Its competing phases and elements may have used any of our builds. Put on one zero, their energies agreed within 0.13 meV per atom in nine of ten, but about one magnetic run in fifty ended in another state."}, "notes": ["The moments are spins alone, and a site's is that within a sphere whose radius is about 0.4 of its atom's shortest bond.", "A label such as Mn1 counts that element's sites, in the structure's order.", "The polarisation is averaged over about 0.1 eV."], "caution": "Some of these results are doubtful; see the notes after them.", "structure": {"cell": {"a": 5.551, "b": 5.591, "c": 7.732, "alpha": 90.21, "beta": 89.9, "gamma": 91.55}, "sites": [["La", "2i", 0.0088, 0.4616, 0.2463], ["La", "2i", 0.497, 0.968, 0.2464], ["Cu", "1a", 0, 0, 0], ["Mn", "1b", 0, 0, 0.5], ["Mn", "1e", 0.5, 0.5, 0], ["Mn", "1h", 0.5, 0.5, 0.5], ["O", "2i", 0.0695, 0.9896, 0.7479], ["O", "2i", 0.2333, 0.6968, 0.0387], ["O", "2i", 0.235, 0.71, 0.4631], ["O", "2i", 0.2735, 0.2154, 0.4614], ["O", "2i", 0.2976, 0.2215, 0.0393], ["O", "2i", 0.4245, 0.4873, 0.7552]], "relaxed_in": "r²SCAN+U (U = 3 eV on Cu and 1.7 eV on Mn)", "starting_structure": "a guess, made by putting other elements into another crystal's structure, and relaxing or resizing it with learned potentials"}, "values": {"magnetic_order": "ferrimagnetic", "kind_of_order_is_decided_in_this_method": false, "net_moment_μB_per_formula_unit": 10.0, "magnetisation_T": 0.49, "site_moments_μB": {"Cu": -0.66, "Mn1": 3.34, "Mn2": 2.75, "Mn3": 3.33, "O1": -0.06, "O5": -0.05}, "spin_polarisation_at_fermi_level_percent": 100, "whole_band_gap_of_the_insulating_spin_eV": 3.3, "list_of_orders": [{"order": "the ground state's order (spins opposed in all of the Cu–Mn1 pairs at 3.86 Å, none of the Mn2–Mn3 pairs at 3.86 Å, all of the Cu–Mn2 pairs at 3.89 Å and all at 4.01 Å)", "energy_meV_per_magnetic_atom": -5.8}, {"order": "parallel spins", "energy_meV_per_magnetic_atom": 0}, {"order": "spins opposed in half of the Cu–Mn1 pairs at 3.86 Å, half of the Mn2–Mn3 pairs at 3.86 Å, none of the Cu–Mn2 pairs at 3.89 Å and none at 4.01 Å", "energy_meV_per_magnetic_atom": 5.2}, {"order": "spins opposed in all of the Cu–Mn1 pairs at 3.86 Å, all of the Mn2–Mn3 pairs at 3.86 Å, all of the Cu–Mn2 pairs at 3.89 Å and all at 4.01 Å", "energy_meV_per_magnetic_atom": 83}]}, "ground_state": {"method": "r²SCAN+U", "program": "dft", "energy_above_hull_meV_per_atom": 0}, "notes_on_the_results": {"notes": ["By their coarse meshes of k-points, the list's energies can be several meV off.", "Spins are opposed in all of the Cu–Mn1 pairs at 3.87 Å and in none of the Mn2–Mn3 pairs at 3.87 Å. The pairs that O bridges at over 140° are Cu–O–Mn at 3.87 to 3.99 Å (155 to 157°), all opposed; and Mn–O–Mn at 3.87 to 3.99 Å (155 to 160°), all parallel.", "This is the lowest state found from 34 collinear starts. The list's distances and energies, per Cu or Mn atom, are from rougher runs with fewer k-points, on the structure relaxed from parallel spins. With the two compared states relaxed and with the full k-points, this state lies 8.8 meV per Cu or Mn atom below parallel spins. The list leaves out further states, from +7.1 up.", "The electrons with a U may settle in several states, and this is the lowest that a search found in this cell.", "It is a half-metal, with its gap in the minority spin.", "The crystal comes out as a metal with its U, which suits insulators: a U favours moments, and an order of charges or orbitals that would open a gap can be missed."]}}